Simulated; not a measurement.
{"formula": "Ba3Sn2", "space_group": "P4_32_12", "property": "self-trapping of a carrier as a small polaron", "of": {"carrier": "electron"}, "method": {"name": "r²SCAN supercell at one k-point, searched from several distortions in PBEsol, with the carrier's self-interaction avoided by taking its energy from an orbital of the distorted, neutral cell and its forces from a run with a twentieth of it", "program": "VASP 6.6.1, with our DFT code for the permittivities", "known_error": "In 34 cases in oxides and halides, of which only three were free holes, it agreed with measurement on whether a carrier traps itself."}, "notes": ["A starting distortion around a single atom was calculated for Ba, and for no other element.", "The values leave out spin–orbit coupling."], "values": {"trapping_energy_eV": 0.0}, "structure": {"cell": {"a": 6.68, "c": 18.021}, "sites": [["Ba", "4a", 0.1765, 0.1765, 0], ["Ba", "8b", 0.0834, 0.3411, 0.386], ["Sn", "8b", 0.0851, 0.1723, 0.7974]], "relaxed_in": "r²SCAN", "starting_structure": "a calculated one from the Materials Project"}, "ground_state": {"method": "r²SCAN", "program": "our DFT code", "energy_above_hull_meV_per_atom": 0, "magnetic_order": "none"}, "notes_on_the_results": {"notes": ["The supercell has 80 atoms, and its images lie 13.4 Å apart. In that cell, at one mean-value k-point, away from Γ, VASP relaxed three starting distortions with PBEsol, in which none bound the electron, and then the likeliest of them with r²SCAN. In r²SCAN, at that k-point, the undistorted cell's lowest empty orbital is 75% on Ba and 25% on Sn, counting only what lies within spheres about the atoms, which would miss much of it if it is s-like.", "No self-trapped electron was found. From the likeliest starting structure it spread too far to count as localised in both functionals, even when the forces that it exerts on the atoms were artificially increased. So the trapping energy is given as 0. A large polaron, wider than the cell, isn't ruled out.", "The remaining notes are on the crystal's structure and ground state.", "At its size, the gap in r²SCAN is typically 20 to 40% too narrow, by our tests, and can be under half the real one."]}, "run_times": {"this_property": ["Our DFT code, r²SCAN single point (20 atoms, 16 k-points): 16 s on 4 vCPUs (Intel Xeon 6975P-C).", "Our DFT code, r²SCAN single point (20 atoms, 50 k-points): 36 s on 4 vCPUs (Intel Xeon 6975P-C).", "Our DFT code, r²SCAN DFPT Γ-point phonons, permittivity and Born charges with their ground state (20 atoms, 50 k-points, further k-points of its own for the field's response): 5.9 min on 16 vCPUs (AMD EPYC)."]}}